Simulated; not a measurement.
{"property": "binding of a point defect to a dislocation", "host": "C", "host_structure": "diamond-cubic", "dislocation": "Lomer edge dislocation", "burgers_vector": "1/2⟨110⟩, 2.52 Å long", "line": "⟨110⟩", "glide_plane": "{001}", "form": "5/7 ring (rings as seen along the line)", "defect": "W in place of C", "series": ["Substitutes for C, and its vacancy, at the Lomer edge dislocation in diamond, by defect", "W in place of C at the dislocations of diamond, by dislocation", "Substitutional W at the Lomer edge dislocation in diamond-cubic elements, by host"], "definition": "The defect's energy in the perfect crystal less that at its best place found at the core, each over the same cell without it, so that a positive value means attraction. The defect is defined by the atoms added and removed, and may take any shape. The main value has the Fermi level at the middle of each method's own gap, and on each side the charge that HSE06 makes stable there, among those found. The cores' own bands keep their filling.", "cell": "A periodic cell of 560 atoms, 10.1 Å long along the line, has two straight dislocations of opposite sign. Each lies 12 Å from the nearest other, and the cell was strained to cancel its mean stress, except along the line. One dislocation takes the defect.", "method": "Plane-wave PAW DFT in our DFT code, at 0 K, with no vibrations or spin–orbit coupling. Every run has a cutoff of 330 eV (the middle of its fade, and below the program's default for many elements) and Gaussian smearing of 0.01 eV. r²SCAN relaxed the structures, at its own lattice. The values in HSE06 and a dielectric-dependent r²SCAN hybrid (17.3% exact exchange, which is 1/ε∞ in r²SCAN) are single points on those. Each supercell's energy follows our DFT code's search for lower electronic states, magnetic ones included. The reference is a perfect supercell of 576 atoms with the same length along the line. Forces are under 0.02 eV/Å, at the k-point (¼, ¼, ¼). Charged cells have Kumagai and Oba's correction, with r²SCAN's static permittivity (a mean of 5.8), and the two cells are aligned by the potential at the atoms farthest from the cores. A charge counts only where our own test finds its carriers bound to the defect, and not spread through the cell or along a core. A carrier that only a hybrid's own relaxation would trap is missed.", "search": "At the core the learned potential PET-MAD made 57 relaxations, from unlike sites and from random leaps. At each charge of the main search another learned potential relaxed 37 starts. DFT relaxed 11 structures: the lowest of those and some sites picked for their strain or bonding, and at other charges its own lowest. The perfect crystal was searched likewise, with 11 in DFT, some from forms that were found in another supercell.", "known_errors": "This kind of calculation missed its small check against measurements. In Si, r²SCAN binds neutral O 44% and neutral B 90% more strongly than measured, and neutral Au 53% more weakly, though measurements average over sites. A weaker check of sites, mostly against images of nitride alloys, passed with 9 of 10: in eight cases in GaN, AlN and diamond (four from one experiment) r²SCAN puts the solute on the observed side of the core, as its size alone would, and in GaN it picks the dislocation that gathers more Al, but not the one that gathers more Mg. Binding energies in other hosts, and the charge levels, are unchecked. In 15 repeats, a cell with 1.8 times the atoms changed r²SCAN's binding by 0.025 eV (3%) on average, and by up to 0.08 eV (20%) for a charged dopant in GaAs. In 5, a longer line changed it by 0.016 eV (1%) on average. In 29 random cases, two searches from different seeds, one twice as wide and neither with exchanges of atoms, gave main values within 0.05 eV in 25. For a vacancy and an interstitial in SiC they differed by 0.6 and 0.7 eV (19 and 66%). In 6 cases the energy at some charge differed by over 0.1 eV, so the other charges and the levels are less sure. On 67 bindings in 14 semiconductors, r²SCAN in VASP differed by 0.024 eV (2%) on average, and at most by 0.18 eV (43%), for Cu in InP. That leaves out five in which VASP ended in another spin state, and those in which it gave no value. In 58 tests of r²SCAN, PBEsol and RPBE on small cells, these settings gave forces within 0.5% of those at 600 eV with the default cores.", "doubts": ["Some of these results are doubtful; see the notes after them."], "charge": {"at_the_core": 0, "in_the_perfect_crystal": 0}, "binding_energy_eV": {"r²SCAN": 7.89, "HSE06": 7.97, "dielectric-dependent r²SCAN hybrid": 8.06}, "agreement": "All find attraction. They span 0.17 eV, or 2% of their mean size.", "by_charge": {"+2": {"r²SCAN at the core": "not calculated", "r²SCAN in the perfect crystal": "7 C at 1.82–2.18 Å, 0.0 μB"}, "+1": {"r²SCAN at the core": "4 C at 1.93–2.00 Å, 1.0 μB", "r²SCAN in the perfect crystal": "4 C at 1.86 Å, 1.0 μB", "binding_eV": {"r²SCAN": 8.05, "HSE06": 8.07}}, "0": {"r²SCAN at the core": "4 C at 1.94–2.00 Å, 2.0 μB", "r²SCAN in the perfect crystal": "4 C at 1.86 Å, 2.0 μB", "binding_eV": {"r²SCAN": 7.89, "HSE06": 7.97}}, "−1": {"r²SCAN at the core": "6 C at 1.94–2.41 Å, 1.0 μB", "r²SCAN in the perfect crystal": "4 C at 1.86 Å, 1.0 μB", "binding_eV": {"r²SCAN": 9.32, "HSE06": 9.44}}, "−2": {"r²SCAN at the core": "10 C at 2.01–2.49 Å, 0.0 μB", "r²SCAN in the perfect crystal": "6 C at 1.76–2.12 Å, 0.0 μB", "binding_eV": {"r²SCAN": 10.48, "HSE06": 10.52}}, "−3": {"r²SCAN at the core": "10 C at 1.95–2.36 Å, 1.0 μB, but not stable while the clean core is neutral, so the core itself may hold these carriers", "r²SCAN in the perfect crystal": "7 C at 1.75–2.15 Å, 1.0 μB, and metastable, as freeing carriers to a band gains 0.34 eV"}}, "charge_levels": {"about": "Transitions between the charges that count, in eV above the perfect crystal's valence edge, so with no shallow, hydrogen-like ones. HSE06 has only the charges that r²SCAN makes stable, or nearly so, in or near its gap, at the core or in the crystal. The core's are given only within the window in which the clean core stays neutral, as judged by the clean array's bands and by opening a bond to trap two carriers.", "r²SCAN": {"crystal's_gap": 4.38, "in_the_perfect_crystal": {"+1/0": 0.77, "0/−1": 3.72, "−1/−2": 4.3}, "window": [0.05, 3.5], "at_the_core": {"+1/0": 0.94, "0/−1": 2.29, "−1/−2": 3.13}, "binding_eV_with_the_Fermi_level_at_the_window's_ends": [8.05, 9.46]}, "HSE06": {"crystal's_gap": 5.29, "in_the_perfect_crystal": {"+2/+1": 0.41, "+1/0": 1.29, "0/−1": 4.28, "−1/−2": 4.8, "−2/−3": 5.28}, "window": [0.03, 4.49], "at_the_core": {"+1/0": 1.38, "0/−1": 2.81, "−1/−2": 3.73}, "binding_eV_with_the_Fermi_level_at_the_window's_ends": [7.69, 10.2]}}, "by_place": {"about": "r²SCAN's binding at each unlike place that it relaxed, with the charge 0 there and in the perfect crystal. ", "columns": ["x from the core's middle (Å)", "y", "the clean site's volume (% over the crystal's)", "nearest atoms", "binding (eV)"], "rows": [[0.0, -1.3, 29.4, "4 C at 1.94–2.00 Å", 7.89], [-0.1, -1.1, 29.4, "5 C at 1.90–2.32 Å, with 0 μB, for 2 in the crystal", 7.29], [6.4, -4.4, 0.6, "4 C at 1.87 Å", 0.35, "between the dislocations"], [0.0, 3.3, -14.0, "4 C at 1.81–1.83 Å", -6.07]]}, "structures_in_r²SCAN": {"about": "Of the main states. Atoms are given in Å from the guest, with z along the line, and at the core y normal to {001}. The crystal's nearest neighbours are 1.54 Å apart. A Löwdin charge depends on its basis, and suits only a comparison of the two places.", "clean_core": {"period_ang": 2.52, "in_5.03_ang_of_line": {"rings_of_3_4_5_or_7_atoms": {"5": 4, "7": 4}, "atoms_without_their_four_usual_neighbours": {}}, "shortest_and_longest_bonds_ang": {"C–C": [1.44, 1.79]}, "least_and_greatest_bond_angle_deg": [98, 129]}, "at_the_core": {"ang_from_the_core's_middle": 1.3, "side": "away from the extra half-plane (stretched)", "clean_site's_Voronoi_volume_percent_over_the_crystal's": 29.4, "clean_site's_neighbours": {"C": 4}, "electron's_potential_energy_at_the_clean_site_over_the_far_atoms'_eV": -0.71, "nearest_atoms": "4 C at 1.94–2.00 Å", "ang_off_its_site": 0.23, "host_atoms_that_moved_over_0.3_bonds": 0, "Lowdin_charge_e": 0.94, "moment_added_to_the_cell_muB": 2.0, "guest's_Hirshfeld_moment_muB": 1.42, "atoms": ["W 0.00 0.00 0.00", "C 0.00 -1.34 1.40", "C 0.00 -1.34 -1.40", "C 1.83 0.81 0.00", "C -1.83 0.81 0.00", "C 0.00 -0.28 -2.54", "C 0.00 -0.28 2.54", "C 1.86 1.61 -1.27", "C -1.86 1.61 1.27", "C 1.86 1.61 1.27", "C -1.86 1.61 -1.27"]}, "in_the_perfect_crystal": {"nearest_atoms": "4 C at 1.86 Å", "ang_off_its_site": 0.01, "host_atoms_that_moved_over_0.3_bonds": 0, "Lowdin_charge_e": 0.85, "moment_added_to_the_cell_muB": 2.0, "guest's_Hirshfeld_moment_muB": 1.3, "relaxation_volume_from_the_cell's_pressure_ang3": 15.5, "atoms": ["W 0.00 0.00 0.00", "C 0.89 -0.63 1.51", "C 0.89 -0.63 -1.51", "C -1.76 -0.63 0.00", "C 0.01 1.86 0.00", "C 0.02 -0.02 -2.58", "C 0.02 -0.02 2.58", "C -2.25 -0.02 -1.28", "C -0.74 2.13 -1.28", "C -2.25 -0.02 1.28", "C -0.74 2.13 1.28", "C 1.49 2.13 0.00", "C -1.51 -2.11 0.00", "C 2.25 -0.02 1.31", "C 2.25 -0.02 -1.31", "C 0.77 -2.11 -1.31", "C 0.77 -2.11 1.31"]}}, "notes_on_the_results": {"doubts": ["So whatever happens over about 5 Å from a core may owe more to the cell than to a lone dislocation."]}, "run_times": ["r²SCAN relaxation of the host alone in the dipole's cell, with a search for lower electronic states, in our DFT code (560 atoms): 339 s on 8 vCPUs (AMD EPYC).", "a search of a defect's sites and shapes, with the learned potential PET-MAD, 2 runs (560 to 576 atoms): 322 to 387 s each on 16 vCPUs (Intel Xeon).", "r²SCAN relaxation of the defect in the dipole's cell, with a search for lower electronic states, in our DFT code, 11 runs (560 atoms): 22 to 81 s each on one H100.", "relaxations with a learned potential, and not DFT, 12 runs (560 to 576 atoms): 6 to 19 s each on one shared H100.", "r²SCAN relaxation of the host after the guest has left, in the dipole's cell, with a search for lower electronic states, in our DFT code, 6 runs (560 atoms): 14 to 17 s each on one H100.", "HSE06 single point of the defect in the dipole's cell, with a search for lower electronic states, in our DFT code, 5 runs (560 atoms): 26 to 38 s each on one H100.", "HSE06 single point of the host alone in the dipole's cell, with a search for lower electronic states, in our DFT code (560 atoms): 21 s on one H200.", "r²SCAN relaxation of carriers that the clean core traps, in the dipole's cell, with a search for lower electronic states, in our DFT code, 2 runs (560 atoms): 445 to 2,390 s each on 8 vCPUs (AMD EPYC).", "dielectric-dependent r²SCAN hybrid single point of the defect in the dipole's cell, with a search for lower electronic states, in our DFT code (560 atoms): 38 s on one H100.", "dielectric-dependent r²SCAN hybrid single point of the host alone in the dipole's cell, with a search for lower electronic states, in our DFT code (560 atoms): 33 s on one H200.", "r²SCAN relaxation of the host alone in the perfect supercell, with a search for lower electronic states, in our DFT code (576 atoms): 261 s on 8 vCPUs (AMD EPYC).", "r²SCAN relaxation of the defect in the perfect supercell, with a search for lower electronic states, in our DFT code, 11 runs (576 atoms): 18 to 75 s each on one H100.", "HSE06 single point of the defect in the perfect supercell, with a search for lower electronic states, in our DFT code, 6 runs (576 atoms): 24 to 47 s each on one H100.", "HSE06 single point of the host alone in the perfect supercell, with a search for lower electronic states, in our DFT code (576 atoms): 25 s on one H200.", "dielectric-dependent r²SCAN hybrid single point of the defect in the perfect supercell, with a search for lower electronic states, in our DFT code (576 atoms): 45 s on one H100.", "dielectric-dependent r²SCAN hybrid single point of the host alone in the perfect supercell, with a search for lower electronic states, in our DFT code (576 atoms): 42 s on one H200."]}